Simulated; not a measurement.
{"material": "amorphous Zr₀.₆La₀.₄O₁.₈ on 4H-SiC", "family": "amorphous insulators on GaN and silicon carbide", "design": {"channel": "4H-SiC", "host": "Zr", "guest": "La", "share": 0.4, "nitrogen": 0}, "what": "one periodic stack of amorphous Zr₀.₆La₀.₄O₁.₈ and 4H-SiC(0001), with two interfaces", "formula": "La12Zr18C120H24O66Si120", "method": "Quenched from the melt with the learned potential PET-MAD, and partly relaxed in r²SCAN with the channel's inner planes held. The barriers use this stack's line-up, HSE06 edges for the channel, and dielectric-dependent PBE0 edges for the vibrating glass. The channel is two mirrored halves, whose backs are capped with hydrogen and face each other across a gap.", "check_against_measurements": {"summary": "Barriers for holes were compared with 18 photoemission values from three groups, mostly of simple oxides on GaN. A change of insulator within one group's values was 0.63 eV off, against 1.03 eV for predicting no change, but among the metal oxides alone it was hardly better than predicting no change. Barriers for electrons failed the same check (1.6 eV off, no better than no change), and oxynitrides, the interface's own dipole and the other properties are unchecked.", "properties": {"barrier for holes": {"bar": "missed, with an error in a change of 0.63 eV, where 0.5 was allowed and predicting no change gives 1.03", "least_change_taken_as_resolved": "0.65 eV"}}, "failed": {"barrier for electrons": "an error in a change of 1.63 eV, against a bar of 0.50 and 1.60 for predicting no change"}}, "known_limit": "Against 12 measured cases on GaN and SiC, ten of this method's conduction edges were within about 0.8 eV, as often high as low. MgO's was about 3 eV too low, and that of an oxide of Al and Ti 1.5 eV too high. So a change in the barrier for electrons between insulators was no better than predicting none.", "caveats": ["By our own rule, a cell is partly crystallised if its cations' strongest Bragg peak is over half a perfect crystal's. Glassy ones have 0.15 to 0.4 of it, and some lie between.", "The hybrid's gaps of these glasses can miss those of real films by about 2 eV either way. Silica's is 9.9 eV against a measured 8.9 (Afanas'ev and Stesmans, 2000), and MgO's barriers on GaN are 2.3 eV for holes and 0.1 for electrons, against a measured 1.2 and 2.8 (Supardan and colleagues, 2019)."], "quench_ps": 13.8, "partly_crystallised": false, "strongest_bragg_peak_of_the_cations": 0.403, "barriers_ev": {"electrons": 0.462, "holes": 1.933}, "r2scan_gap_at_one_k_point_ev": 2.353, "largest_force_left_ev_angstrom": 0.398, "structure_from_learned_potential": {"lattice_angstrom": [[9.228, 5.328, 0.0], [-9.228, 5.328, 0.0], [0.0, 0.0, 44.071]], "sites_fractional": [["Si", 0.0029, 0.5043, 0.6228], ["Si", 0.1663, 0.835, 0.6222], ["Si", 0.9945, 0.9957, 0.6211], ["Si", 0.1629, 0.3291, 0.6235], ["Si", 0.3342, 0.67, 0.6244], ["Si", 0.3242, 0.1629, 0.6221], ["Si", 0.5008, 0.4966, 0.6218], ["Si", 0.6683, 0.8279, 0.6209], ["Si", 0.4972, 0.0022, 0.6213], ["Si", 0.6655, 0.3328, 0.6217], ["Si", 0.835, 0.6663, 0.621], ["Si", 0.8256, 0.1594, 0.6233], ["C", 0.169, 0.6684, 0.6082], ["C", 0.3308, 0.0005, 0.6074], ["C", 0.1615, 0.1651, 0.6073], ["C", 0.3321, 0.4999, 0.61], ["C", 0.5, 0.8335, 0.6086], ["C", 0.4961, 0.3289, 0.608], ["C", 0.6659, 0.6616, 0.6067], ["C", 0.8304, 0.9978, 0.6071], ["C", 0.6648, 0.1665, 0.6076], ["C", 0.834, 0.4987, 0.6077], ["C", 0.9997, 0.8324, 0.6072], ["C", 0.9967, 0.3315, 0.6097], ["Si", 0.1674, 0.667, 0.5651], ["Si", 0.3328, 0.0002, 0.5647], ["Si", 0.1658, 0.1667, 0.5647], ["Si", 0.3329, 0.5002, 0.5656], ["Si", 0.4995, 0.8331, 0.5652], ["Si", 0.4992, 0.3324, 0.5649], ["Si", 0.6665, 0.6656, 0.5643], ["Si", 0.8328, 0.0, 0.5646], ["Si", 0.6665, 0.1667, 0.5648], ["Si", 0.8336, 0.4996, 0.5648], ["Si", 0.0001, 0.8332, 0.5646], ["Si", 0.9993, 0.3328, 0.5657], ["C", 0.1667, 0.5, 0.5505], ["C", 0.3333, 0.8333, 0.5505], ["C", 0.1667, 1.0, 0.5505], ["C", 0.3333, 0.3333, 0.5505], ["C", 0.5, 0.6667, 0.5505], ["C", 0.5, 0.1667, 0.5505], ["C", 0.6667, 0.5, 0.5505], ["C", 0.8333, 0.8333, 0.5505], ["C", 0.6667, 1.0, 0.5505], ["C", 0.8333, 0.3333, 0.5505], ["C", 0.0, 0.6667, 0.5505], ["C", 0.0, 0.1667, 0.5505], ["Si", 0.1667, 0.5, 0.5076], ["Si", 0.3333, 0.8333, 0.5076], ["Si", 0.1667, 1.0, 0.5076], ["Si", 0.3333, 0.3333, 0.5076], ["Si", 0.5, 0.6667, 0.5076], ["Si", 0.5, 0.1667, 0.5076], ["Si", 0.6667, 0.5, 0.5076], ["Si", 0.8333, 0.8333, 0.5076], ["Si", 0.6667, 1.0, 0.5076], ["Si", 0.8333, 0.3333, 0.5076], ["Si", 0.0, 0.6667, 0.5076], ["Si", 0.0, 0.1667, 0.5076], ["C", 0.1667, 0.6667, 0.4932], ["C", 0.3333, 0.0, 0.4932], ["C", 0.1667, 0.1667, 0.4932], ["C", 0.3333, 0.5, 0.4932], ["C", 0.5, 0.8333, 0.4932], ["C", 0.5, 0.3333, 0.4932], ["C", 0.6667, 0.6667, 0.4932], ["C", 0.8333, 0.0, 0.4932], ["C", 0.6667, 0.1667, 0.4932], ["C", 0.8333, 0.5, 0.4932], ["C", 0.0, 0.8333, 0.4932], ["C", 0.0, 0.3333, 0.4932], ["Si", 0.1667, 0.6667, 0.4504], ["Si", 0.3333, 0.0, 0.4504], ["Si", 0.1667, 0.1667, 0.4504], ["Si", 0.3333, 0.5, 0.4504], ["Si", 0.5, 0.8333, 0.4504], ["Si", 0.5, 0.3333, 0.4504], ["Si", 0.6667, 0.6667, 0.4504], ["Si", 0.8333, 0.0, 0.4504], ["Si", 0.6667, 0.1667, 0.4504], ["Si", 0.8333, 0.5, 0.4504], ["Si", 0.0, 0.8333, 0.4504], ["Si", 0.0, 0.3333, 0.4504], ["C", 1.0, 0.5, 0.4363], ["C", 0.1667, 0.8333, 0.4363], ["C", 0.0, 0.0, 0.4363], ["C", 0.1667, 0.3333, 0.4363], ["C", 0.3333, 0.6667, 0.4363], ["C", 0.3333, 0.1667, 0.4363], ["C", 0.5, 0.5, 0.4363], ["C", 0.6667, 0.8333, 0.4363], ["C", 0.5, 1.0, 0.4363], ["C", 0.6667, 0.3333, 0.4363], ["C", 0.8333, 0.6667, 0.4363], ["C", 0.8333, 0.1667, 0.4363], ["Si", 1.0, 0.5, 0.3933], ["Si", 0.1667, 0.8333, 0.3933], ["Si", 0.0, 0.0, 0.3933], ["Si", 0.1667, 0.3333, 0.3933], ["Si", 0.3333, 0.6667, 0.3933], ["Si", 0.3333, 0.1667, 0.3933], ["Si", 0.5, 0.5, 0.3933], ["Si", 0.6667, 0.8333, 0.3933], ["Si", 0.5, 1.0, 0.3933], ["Si", 0.6667, 0.3333, 0.3933], ["Si", 0.8333, 0.6667, 0.3933], ["Si", 0.8333, 0.1667, 0.3933], ["C", 0.1667, 0.6667, 0.379], ["C", 0.3333, 0.0, 0.379], ["C", 0.1667, 0.1667, 0.379], ["C", 0.3333, 0.5, 0.379], ["C", 0.5, 0.8333, 0.379], ["C", 0.5, 0.3333, 0.379], ["C", 0.6667, 0.6667, 0.379], ["C", 0.8333, 0.0, 0.379], ["C", 0.6667, 0.1667, 0.379], ["C", 0.8333, 0.5, 0.379], ["C", 0.0, 0.8333, 0.379], ["C", 0.0, 0.3333, 0.379], ["H", 0.1667, 0.6667, 0.3547], ["H", 0.3333, 0.0, 0.3547], ["H", 0.1667, 0.1667, 0.3547], ["H", 0.3333, 0.5, 0.3547], ["H", 0.5, 0.8333, 0.3547], ["H", 0.5, 0.3333, 0.3547], ["H", 0.6667, 0.6667, 0.3547], ["H", 0.8333, 0.0, 0.3547], ["H", 0.6667, 0.1667, 0.3547], ["H", 0.8333, 0.5, 0.3547], ["H", 0.0, 0.8333, 0.3547], ["H", 0.0, 0.3333, 0.3547], ["Si", 0.0007, 0.5028, 0.0001], ["Si", 0.168, 0.8353, 0.0001], ["Si", 0.0023, 0.0013, 0.0006], ["Si", 0.1641, 0.3341, 0.9994], ["Si", 0.3334, 0.6684, 0.0013], ["Si", 0.3304, 0.1666, 1.0], ["Si", 0.5014, 0.5014, 0.9995], ["Si", 0.666, 0.8327, 0.0042], ["Si", 0.5002, 0.0074, 0.0023], ["Si", 0.6697, 0.3361, 0.9996], ["Si", 0.8332, 0.6707, 0.0005], ["Si", 0.832, 0.1651, 0.9991], ["C", 0.1675, 0.6686, 0.0144], ["C", 0.3316, 0.0014, 0.0149], ["C", 0.1657, 0.1686, 0.0144], ["C", 0.334, 0.5014, 0.0137], ["C", 0.4992, 0.8365, 0.015], ["C", 0.5002, 0.3335, 0.0133], ["C", 0.6662, 0.6659, 0.0155], ["C", 0.8349, 0.0006, 0.0146], ["C", 0.669, 0.1703, 0.0146], ["C", 0.8344, 0.5039, 0.0139], ["C", 0.0013, 0.8343, 0.0143], ["C", 0.9977, 0.3339, 0.0138], ["Si", 0.1666, 0.6668, 0.0573], ["Si", 0.3327, 0.0003, 0.0575], ["Si", 0.1664, 0.1671, 0.0571], ["Si", 0.3333, 0.4999, 0.0569], ["Si", 0.4994, 0.8337, 0.0579], ["Si", 0.4999, 0.3332, 0.0567], ["Si", 0.6666, 0.6658, 0.0579], ["Si", 0.8343, 0.0008, 0.0575], ["Si", 0.6675, 0.1679, 0.0573], ["Si", 0.8335, 0.5006, 0.057], ["Si", 0.0003, 0.8334, 0.0573], ["Si", 0.9994, 0.3333, 0.0568], ["C", 0.1667, 0.5, 0.0713], ["C", 0.3333, 0.8333, 0.0713], ["C", 0.1667, 1.0, 0.0713], ["C", 0.3333, 0.3333, 0.0713], ["C", 0.5, 0.6667, 0.0713], ["C", 0.5, 0.1667, 0.0713], ["C", 0.6667, 0.5, 0.0713], ["C", 0.8333, 0.8333, 0.0713], ["C", 0.6667, 1.0, 0.0713], ["C", 0.8333, 0.3333, 0.0713], ["C", 0.0, 0.6667, 0.0713], ["C", 0.0, 0.1667, 0.0713], ["Si", 0.1667, 0.5, 0.1143], ["Si", 0.3333, 0.8333, 0.1143], ["Si", 0.1667, 1.0, 0.1143], ["Si", 0.3333, 0.3333, 0.1143], ["Si", 0.5, 0.6667, 0.1143], ["Si", 0.5, 0.1667, 0.1143], ["Si", 0.6667, 0.5, 0.1143], ["Si", 0.8333, 0.8333, 0.1143], ["Si", 0.6667, 1.0, 0.1143], ["Si", 0.8333, 0.3333, 0.1143], ["Si", 0.0, 0.6667, 0.1143], ["Si", 0.0, 0.1667, 0.1143], ["C", 0.1667, 0.6667, 0.1286], ["C", 0.3333, 0.0, 0.1286], ["C", 0.1667, 0.1667, 0.1286], ["C", 0.3333, 0.5, 0.1286], ["C", 0.5, 0.8333, 0.1286], ["C", 0.5, 0.3333, 0.1286], ["C", 0.6667, 0.6667, 0.1286], ["C", 0.8333, 0.0, 0.1286], ["C", 0.6667, 0.1667, 0.1286], ["C", 0.8333, 0.5, 0.1286], ["C", 0.0, 0.8333, 0.1286], ["C", 0.0, 0.3333, 0.1286], ["Si", 0.1667, 0.6667, 0.1714], ["Si", 0.3333, 0.0, 0.1714], ["Si", 0.1667, 0.1667, 0.1714], ["Si", 0.3333, 0.5, 0.1714], ["Si", 0.5, 0.8333, 0.1714], ["Si", 0.5, 0.3333, 0.1714], ["Si", 0.6667, 0.6667, 0.1714], ["Si", 0.8333, 0.0, 0.1714], ["Si", 0.6667, 0.1667, 0.1714], ["Si", 0.8333, 0.5, 0.1714], ["Si", 0.0, 0.8333, 0.1714], ["Si", 0.0, 0.3333, 0.1714], ["C", 1.0, 0.5, 0.1856], ["C", 0.1667, 0.8333, 0.1856], ["C", 0.0, 0.0, 0.1856], ["C", 0.1667, 0.3333, 0.1856], ["C", 0.3333, 0.6667, 0.1856], ["C", 0.3333, 0.1667, 0.1856], ["C", 0.5, 0.5, 0.1856], ["C", 0.6667, 0.8333, 0.1856], ["C", 0.5, 1.0, 0.1856], ["C", 0.6667, 0.3333, 0.1856], ["C", 0.8333, 0.6667, 0.1856], ["C", 0.8333, 0.1667, 0.1856], ["Si", 1.0, 0.5, 0.2285], ["Si", 0.1667, 0.8333, 0.2285], ["Si", 0.0, 0.0, 0.2285], ["Si", 0.1667, 0.3333, 0.2285], ["Si", 0.3333, 0.6667, 0.2285], ["Si", 0.3333, 0.1667, 0.2285], ["Si", 0.5, 0.5, 0.2285], ["Si", 0.6667, 0.8333, 0.2285], ["Si", 0.5, 1.0, 0.2285], ["Si", 0.6667, 0.3333, 0.2285], ["Si", 0.8333, 0.6667, 0.2285], ["Si", 0.8333, 0.1667, 0.2285], ["C", 0.1667, 0.6667, 0.2428], ["C", 0.3333, 0.0, 0.2428], ["C", 0.1667, 0.1667, 0.2428], ["C", 0.3333, 0.5, 0.2428], ["C", 0.5, 0.8333, 0.2428], ["C", 0.5, 0.3333, 0.2428], ["C", 0.6667, 0.6667, 0.2428], ["C", 0.8333, 0.0, 0.2428], ["C", 0.6667, 0.1667, 0.2428], ["C", 0.8333, 0.5, 0.2428], ["C", 0.0, 0.8333, 0.2428], ["C", 0.0, 0.3333, 0.2428], ["H", 0.1667, 0.6667, 0.2671], ["H", 0.3333, 0.0, 0.2671], ["H", 0.1667, 0.1667, 0.2671], ["H", 0.3333, 0.5, 0.2671], ["H", 0.5, 0.8333, 0.2671], ["H", 0.5, 0.3333, 0.2671], ["H", 0.6667, 0.6667, 0.2671], ["H", 0.8333, 0.0, 0.2671], ["H", 0.6667, 0.1667, 0.2671], ["H", 0.8333, 0.5, 0.2671], ["H", 0.0, 0.8333, 0.2671], ["H", 0.0, 0.3333, 0.2671], ["Zr", 0.577, 0.6362, 0.7592], ["O", 0.1389, 0.0194, 0.7874], ["O", 0.372, 0.2798, 0.7996], ["O", 0.8787, 0.6363, 0.822], ["O", 0.674, 0.8128, 0.6573], ["Zr", 0.2442, 0.2262, 0.7612], ["Zr", 0.3142, 0.0495, 0.807], ["O", 0.2588, 0.2677, 0.8532], ["O", 0.1851, 0.9207, 0.8469], ["O", 0.9853, 0.927, 0.9055], ["La", 0.8904, 0.311, 0.9221], ["Zr", 0.6856, 0.4959, 0.9327], ["O", 0.3403, 0.6833, 0.963], ["O", 0.6483, 0.039, 0.7854], ["O", 0.6842, 0.9131, 0.9119], ["O", 0.1699, 0.8377, 0.6591], ["O", 0.3171, 0.8728, 0.7919], ["La", 0.3352, 0.4882, 0.6971], ["O", 0.9869, 0.9899, 0.658], ["O", 0.0541, 0.0109, 0.7305], ["O", 0.847, 0.5067, 0.9074], ["O", 0.5932, 0.5996, 0.7144], ["Zr", 0.1885, 0.0126, 0.9305], ["O", 0.6945, 0.3102, 0.8058], ["Zr", 0.8205, 0.852, 0.9352], ["O", 0.8355, 0.6611, 0.6582], ["Zr", 0.4115, 0.2422, 0.8753], ["O", 0.4991, 0.7705, 0.745], ["O", 0.9773, 0.6637, 0.7168], ["O", 0.8743, 0.3252, 0.7542], ["Zr", 0.4608, 0.9327, 0.7573], ["O", 0.3116, 0.1489, 0.9633], ["Zr", 0.6869, 0.5243, 0.6854], ["O", 0.712, 0.6801, 0.9067], ["La", 0.0177, 0.0969, 0.8648], ["O", 0.0017, 0.9868, 0.963], ["O", 0.5111, 0.4899, 0.6595], ["O", 0.4934, 0.0094, 0.6586], ["O", 0.2194, 0.4977, 0.8169], ["O", 0.2125, 0.1849, 0.9064], ["La", 0.131, 0.4802, 0.7695], ["O", 0.4584, 0.1079, 0.847], ["O", 0.5615, 0.4118, 0.8512], ["O", 0.323, 0.8746, 0.7183], ["O", 0.6866, 0.3501, 0.9626], ["La", 0.3188, 0.4314, 0.9241], ["O", 0.5187, 0.895, 0.8571], ["Zr", 0.1508, 0.7023, 0.6927], ["O", 0.3007, 0.2491, 0.7154], ["O", 0.3387, 0.6801, 0.6627], ["O", 0.6574, 0.8248, 0.9666], ["O", 0.7993, 0.8593, 0.8538], ["Zr", 0.5205, 0.8713, 0.9418], ["La", 0.6856, 0.1226, 0.8337], ["Zr", 0.163, 0.6631, 0.9321], ["O", 0.7787, 0.814, 0.763], ["O", 0.3417, 0.4586, 0.7563], ["O", 0.6325, 0.0867, 0.7261], ["O", 0.0166, 0.5229, 0.6601], ["Zr", 0.1019, 0.1246, 0.6899], ["La", 0.8845, 0.3328, 0.6945], ["O", 0.0107, 0.5177, 0.963], ["O", 0.8215, 0.6817, 0.9626], ["O", 0.3729, 0.0562, 0.9037], ["O", 0.8045, 0.1435, 0.6601], ["La", 0.4464, 0.1396, 0.6957], ["O", 0.9893, 0.2022, 0.7115], ["La", 0.8559, 0.0727, 0.7537], ["La", 0.9251, 0.7162, 0.8703], ["O", 0.6674, 0.3611, 0.7152], ["Zr", 0.3354, 0.9048, 0.8729], ["O", 0.1575, 0.5353, 0.7162], ["O", 0.5009, 0.0139, 0.9648], ["O", 0.1625, 0.3371, 0.9629], ["O", 0.558, 0.5996, 0.8065], ["La", 0.5762, 0.8907, 0.6883], ["Zr", 0.6721, 0.2887, 0.7583], ["O", 0.17, 0.836, 0.9624], ["O", 0.5031, 0.367, 0.9112], ["Zr", 0.6075, 0.7766, 0.8727], ["O", 0.6653, 0.3407, 0.6594], ["O", 0.1616, 0.3189, 0.6612], ["O", 0.129, 0.487, 0.911], ["O", 0.0745, 0.2408, 0.7761], ["O", 0.4393, 0.5781, 0.8693], ["O", 0.6717, 0.4907, 0.7666], ["O", 0.8753, 0.1911, 0.8731], ["Zr", 0.6797, 0.4902, 0.8127], ["Zr", 0.3676, 0.4574, 0.8286], ["O", 0.1403, 0.7927, 0.9018], ["O", 0.8234, 0.1518, 0.9625], ["O", 0.5129, 0.5074, 0.9625], ["O", 0.4431, 0.1284, 0.7621], ["O", 0.3742, 0.7831, 0.9091], ["La", 0.9836, 0.8033, 0.7574], ["O", 0.301, 0.1547, 0.6592]]}, "structure_after_r2scan": {"lattice_angstrom": [[9.228, 5.328, 0.0], [-9.228, 5.328, 0.0], [0.0, 0.0, 44.071]], "sites_fractional": [["Si", 0.0013, 0.5033, 0.6222], ["Si", 0.1673, 0.8343, 0.6216], ["Si", 0.9946, 0.9957, 0.6213], ["Si", 0.1646, 0.3303, 0.6236], ["Si", 0.3312, 0.6676, 0.623], ["Si", 0.3262, 0.1613, 0.6215], ["Si", 0.5029, 0.4958, 0.6209], ["Si", 0.6604, 0.8231, 0.62], ["Si", 0.5019, 0.9985, 0.6224], ["Si", 0.6642, 0.3299, 0.621], ["Si", 0.835, 0.6663, 0.6205], ["Si", 0.83, 0.1645, 0.6216], ["C", 0.1665, 0.667, 0.6074], ["C", 0.3345, 0.9994, 0.6079], ["C", 0.1619, 0.1646, 0.6076], ["C", 0.3333, 0.4987, 0.6097], ["C", 0.4971, 0.8308, 0.6075], ["C", 0.4958, 0.3275, 0.6073], ["C", 0.6668, 0.6617, 0.6061], ["C", 0.8285, 0.9959, 0.6076], ["C", 0.6656, 0.1652, 0.6072], ["C", 0.8327, 0.4978, 0.6075], ["C", 0.0004, 0.8332, 0.6073], ["C", 0.9999, 0.3335, 0.6089], ["Si", 0.1668, 0.6668, 0.5649], ["Si", 0.3339, 0.9999, 0.565], ["Si", 0.1657, 0.1666, 0.5648], ["Si", 0.3331, 0.4997, 0.5655], ["Si", 0.4989, 0.8329, 0.5648], ["Si", 0.4991, 0.3319, 0.5646], ["Si", 0.6667, 0.6655, 0.5641], ["Si", 0.8324, 0.9994, 0.5648], ["Si", 0.6662, 0.1662, 0.5647], ["Si", 0.8334, 0.4994, 0.5647], ["Si", 0.0002, 0.8333, 0.5646], ["Si", 0.0002, 0.3335, 0.5653], ["C", 0.1667, 0.5, 0.5505], ["C", 0.3333, 0.8333, 0.5505], ["C", 0.1667, 1.0, 0.5505], ["C", 0.3333, 0.3333, 0.5505], ["C", 0.5, 0.6667, 0.5505], ["C", 0.5, 0.1667, 0.5505], ["C", 0.6667, 0.5, 0.5505], ["C", 0.8333, 0.8333, 0.5505], ["C", 0.6667, 1.0, 0.5505], ["C", 0.8333, 0.3333, 0.5505], ["C", 0.0, 0.6667, 0.5505], ["C", 0.0, 0.1667, 0.5505], ["Si", 0.1667, 0.5, 0.5076], ["Si", 0.3333, 0.8333, 0.5076], ["Si", 0.1667, 1.0, 0.5076], ["Si", 0.3333, 0.3333, 0.5076], ["Si", 0.5, 0.6667, 0.5076], ["Si", 0.5, 0.1667, 0.5076], ["Si", 0.6667, 0.5, 0.5076], ["Si", 0.8333, 0.8333, 0.5076], ["Si", 0.6667, 1.0, 0.5076], ["Si", 0.8333, 0.3333, 0.5076], ["Si", 0.0, 0.6667, 0.5076], ["Si", 0.0, 0.1667, 0.5076], ["C", 0.1667, 0.6667, 0.4932], ["C", 0.3333, 0.0, 0.4932], ["C", 0.1667, 0.1667, 0.4932], ["C", 0.3333, 0.5, 0.4932], ["C", 0.5, 0.8333, 0.4932], ["C", 0.5, 0.3333, 0.4932], ["C", 0.6667, 0.6667, 0.4932], ["C", 0.8333, 0.0, 0.4932], ["C", 0.6667, 0.1667, 0.4932], ["C", 0.8333, 0.5, 0.4932], ["C", 0.0, 0.8333, 0.4932], ["C", 0.0, 0.3333, 0.4932], ["Si", 0.1667, 0.6667, 0.4504], ["Si", 0.3333, 0.0, 0.4504], ["Si", 0.1667, 0.1667, 0.4504], ["Si", 0.3333, 0.5, 0.4504], ["Si", 0.5, 0.8333, 0.4504], ["Si", 0.5, 0.3333, 0.4504], ["Si", 0.6667, 0.6667, 0.4504], ["Si", 0.8333, 0.0, 0.4504], ["Si", 0.6667, 0.1667, 0.4504], ["Si", 0.8333, 0.5, 0.4504], ["Si", 0.0, 0.8333, 0.4504], ["Si", 0.0, 0.3333, 0.4504], ["C", 1.0, 0.5, 0.4363], ["C", 0.1667, 0.8333, 0.4363], ["C", 0.0, 0.0, 0.4363], ["C", 0.1667, 0.3333, 0.4363], ["C", 0.3333, 0.6667, 0.4363], ["C", 0.3333, 0.1667, 0.4363], ["C", 0.5, 0.5, 0.4363], ["C", 0.6667, 0.8333, 0.4363], ["C", 0.5, 1.0, 0.4363], ["C", 0.6667, 0.3333, 0.4363], ["C", 0.8333, 0.6667, 0.4363], ["C", 0.8333, 0.1667, 0.4363], ["Si", 1.0, 0.5, 0.3933], ["Si", 0.1667, 0.8333, 0.3933], ["Si", 0.0, 0.0, 0.3933], ["Si", 0.1667, 0.3333, 0.3933], ["Si", 0.3333, 0.6667, 0.3933], ["Si", 0.3333, 0.1667, 0.3933], ["Si", 0.5, 0.5, 0.3933], ["Si", 0.6667, 0.8333, 0.3933], ["Si", 0.5, 1.0, 0.3933], ["Si", 0.6667, 0.3333, 0.3933], ["Si", 0.8333, 0.6667, 0.3933], ["Si", 0.8333, 0.1667, 0.3933], ["C", 0.1667, 0.6667, 0.379], ["C", 0.3333, 0.0, 0.379], ["C", 0.1667, 0.1667, 0.379], ["C", 0.3333, 0.5, 0.379], ["C", 0.5, 0.8333, 0.379], ["C", 0.5, 0.3333, 0.379], ["C", 0.6667, 0.6667, 0.379], ["C", 0.8333, 0.0, 0.379], ["C", 0.6667, 0.1667, 0.379], ["C", 0.8333, 0.5, 0.379], ["C", 0.0, 0.8333, 0.379], ["C", 0.0, 0.3333, 0.379], ["H", 0.1667, 0.6667, 0.3547], ["H", 0.3333, 0.0, 0.3547], ["H", 0.1667, 0.1667, 0.3547], ["H", 0.3333, 0.5, 0.3547], ["H", 0.5, 0.8333, 0.3547], ["H", 0.5, 0.3333, 0.3547], ["H", 0.6667, 0.6667, 0.3547], ["H", 0.8333, 0.0, 0.3547], ["H", 0.6667, 0.1667, 0.3547], ["H", 0.8333, 0.5, 0.3547], ["H", 0.0, 0.8333, 0.3547], ["H", 0.0, 0.3333, 0.3547], ["Si", 0.0019, 0.5033, 0.9996], ["Si", 0.169, 0.836, 0.9998], ["Si", 0.0034, 0.0016, 0.0004], ["Si", 0.1637, 0.3334, 0.9989], ["Si", 0.3355, 0.6685, 0.0009], ["Si", 0.3318, 0.1679, 0.9998], ["Si", 0.503, 0.5015, 0.9995], ["Si", 0.6676, 0.8327, 0.0038], ["Si", 0.5005, 0.0079, 0.0018], ["Si", 0.6707, 0.3355, 0.9994], ["Si", 0.8343, 0.6707, 0.0004], ["Si", 0.8316, 0.1641, 0.9988], ["C", 0.169, 0.6692, 0.014], ["C", 0.3323, 0.0021, 0.0147], ["C", 0.1666, 0.1691, 0.0142], ["C", 0.3345, 0.5008, 0.0133], ["C", 0.5008, 0.8371, 0.0147], ["C", 0.5015, 0.3338, 0.0133], ["C", 0.6672, 0.6661, 0.0154], ["C", 0.8359, 0.0007, 0.0145], ["C", 0.6691, 0.1699, 0.0144], ["C", 0.8355, 0.504, 0.0137], ["C", 0.0022, 0.8345, 0.0141], ["C", 0.9978, 0.3339, 0.0134], ["Si", 0.1669, 0.667, 0.0571], ["Si", 0.3328, 0.0003, 0.0573], ["Si", 0.1664, 0.1671, 0.057], ["Si", 0.3333, 0.4997, 0.0567], ["Si", 0.4997, 0.8339, 0.0577], ["Si", 0.5001, 0.3331, 0.0566], ["Si", 0.6667, 0.6658, 0.0577], ["Si", 0.8345, 0.0008, 0.0573], ["Si", 0.6675, 0.1677, 0.0571], ["Si", 0.8337, 0.5006, 0.0569], ["Si", 0.0004, 0.8333, 0.0571], ["Si", 0.9992, 0.3332, 0.0565], ["C", 0.1667, 0.5, 0.0713], ["C", 0.3333, 0.8333, 0.0713], ["C", 0.1667, 1.0, 0.0713], ["C", 0.3333, 0.3333, 0.0713], ["C", 0.5, 0.6667, 0.0713], ["C", 0.5, 0.1667, 0.0713], ["C", 0.6667, 0.5, 0.0713], ["C", 0.8333, 0.8333, 0.0713], ["C", 0.6667, 1.0, 0.0713], ["C", 0.8333, 0.3333, 0.0713], ["C", 0.0, 0.6667, 0.0713], ["C", 0.0, 0.1667, 0.0713], ["Si", 0.1667, 0.5, 0.1143], ["Si", 0.3333, 0.8333, 0.1143], ["Si", 0.1667, 1.0, 0.1143], ["Si", 0.3333, 0.3333, 0.1143], ["Si", 0.5, 0.6667, 0.1143], ["Si", 0.5, 0.1667, 0.1143], ["Si", 0.6667, 0.5, 0.1143], ["Si", 0.8333, 0.8333, 0.1143], ["Si", 0.6667, 1.0, 0.1143], ["Si", 0.8333, 0.3333, 0.1143], ["Si", 0.0, 0.6667, 0.1143], ["Si", 0.0, 0.1667, 0.1143], ["C", 0.1667, 0.6667, 0.1286], ["C", 0.3333, 0.0, 0.1286], ["C", 0.1667, 0.1667, 0.1286], ["C", 0.3333, 0.5, 0.1286], ["C", 0.5, 0.8333, 0.1286], ["C", 0.5, 0.3333, 0.1286], ["C", 0.6667, 0.6667, 0.1286], ["C", 0.8333, 0.0, 0.1286], ["C", 0.6667, 0.1667, 0.1286], ["C", 0.8333, 0.5, 0.1286], ["C", 0.0, 0.8333, 0.1286], ["C", 0.0, 0.3333, 0.1286], ["Si", 0.1667, 0.6667, 0.1714], ["Si", 0.3333, 0.0, 0.1714], ["Si", 0.1667, 0.1667, 0.1714], ["Si", 0.3333, 0.5, 0.1714], ["Si", 0.5, 0.8333, 0.1714], ["Si", 0.5, 0.3333, 0.1714], ["Si", 0.6667, 0.6667, 0.1714], ["Si", 0.8333, 0.0, 0.1714], ["Si", 0.6667, 0.1667, 0.1714], ["Si", 0.8333, 0.5, 0.1714], ["Si", 0.0, 0.8333, 0.1714], ["Si", 0.0, 0.3333, 0.1714], ["C", 1.0, 0.5, 0.1856], ["C", 0.1667, 0.8333, 0.1856], ["C", 0.0, 0.0, 0.1856], ["C", 0.1667, 0.3333, 0.1856], ["C", 0.3333, 0.6667, 0.1856], ["C", 0.3333, 0.1667, 0.1856], ["C", 0.5, 0.5, 0.1856], ["C", 0.6667, 0.8333, 0.1856], ["C", 0.5, 1.0, 0.1856], ["C", 0.6667, 0.3333, 0.1856], ["C", 0.8333, 0.6667, 0.1856], ["C", 0.8333, 0.1667, 0.1856], ["Si", 1.0, 0.5, 0.2285], ["Si", 0.1667, 0.8333, 0.2285], ["Si", 0.0, 0.0, 0.2285], ["Si", 0.1667, 0.3333, 0.2285], ["Si", 0.3333, 0.6667, 0.2285], ["Si", 0.3333, 0.1667, 0.2285], ["Si", 0.5, 0.5, 0.2285], ["Si", 0.6667, 0.8333, 0.2285], ["Si", 0.5, 1.0, 0.2285], ["Si", 0.6667, 0.3333, 0.2285], ["Si", 0.8333, 0.6667, 0.2285], ["Si", 0.8333, 0.1667, 0.2285], ["C", 0.1667, 0.6667, 0.2428], ["C", 0.3333, 0.0, 0.2428], ["C", 0.1667, 0.1667, 0.2428], ["C", 0.3333, 0.5, 0.2428], ["C", 0.5, 0.8333, 0.2428], ["C", 0.5, 0.3333, 0.2428], ["C", 0.6667, 0.6667, 0.2428], ["C", 0.8333, 0.0, 0.2428], ["C", 0.6667, 0.1667, 0.2428], ["C", 0.8333, 0.5, 0.2428], ["C", 0.0, 0.8333, 0.2428], ["C", 0.0, 0.3333, 0.2428], ["H", 0.1667, 0.6667, 0.2671], ["H", 0.3333, 0.0, 0.2671], ["H", 0.1667, 0.1667, 0.2671], ["H", 0.3333, 0.5, 0.2671], ["H", 0.5, 0.8333, 0.2671], ["H", 0.5, 0.3333, 0.2671], ["H", 0.6667, 0.6667, 0.2671], ["H", 0.8333, 0.0, 0.2671], ["H", 0.6667, 0.1667, 0.2671], ["H", 0.8333, 0.5, 0.2671], ["H", 0.0, 0.8333, 0.2671], ["H", 0.0, 0.3333, 0.2671], ["Zr", 0.6091, 0.649, 0.7583], ["O", 0.155, 0.0398, 0.7875], ["O", 0.4045, 0.2971, 0.7978], ["O", 0.8866, 0.6296, 0.8236], ["O", 0.6445, 0.7951, 0.6564], ["Zr", 0.2907, 0.2486, 0.7569], ["Zr", 0.3261, 0.0607, 0.8063], ["O", 0.2677, 0.2561, 0.8493], ["O", 0.1959, 0.918, 0.845], ["O", 0.9938, 0.9272, 0.9057], ["La", 0.9006, 0.3149, 0.9231], ["Zr", 0.6893, 0.4954, 0.933], ["O", 0.3461, 0.6837, 0.9626], ["O", 0.6621, 0.0474, 0.786], ["O", 0.6914, 0.9146, 0.9115], ["O", 0.1727, 0.8383, 0.6587], ["O", 0.3192, 0.8847, 0.7872], ["La", 0.3745, 0.5229, 0.6949], ["O", 0.9879, 0.994, 0.6586], ["O", 0.1392, 0.036, 0.7266], ["O", 0.843, 0.4973, 0.9064], ["O", 0.6234, 0.6101, 0.7137], ["Zr", 0.1952, 0.0165, 0.9309], ["O", 0.7071, 0.3105, 0.8053], ["Zr", 0.8258, 0.8527, 0.9354], ["O", 0.8368, 0.6642, 0.6577], ["Zr", 0.4173, 0.2431, 0.8754], ["O", 0.5356, 0.7891, 0.7444], ["O", 0.0083, 0.6661, 0.7178], ["O", 0.8948, 0.327, 0.7543], ["Zr", 0.4762, 0.937, 0.755], ["O", 0.3159, 0.1557, 0.9629], ["Zr", 0.6955, 0.5168, 0.6842], ["O", 0.719, 0.6817, 0.9064], ["La", 0.0271, 0.0985, 0.8656], ["O", 0.005, 0.9894, 0.9627], ["O", 0.5201, 0.4887, 0.6583], ["O", 0.5144, 0.0022, 0.6597], ["O", 0.2387, 0.4996, 0.8154], ["O", 0.2187, 0.1894, 0.9053], ["La", 0.157, 0.4917, 0.7674], ["O", 0.4665, 0.1102, 0.8474], ["O", 0.5692, 0.4105, 0.8507], ["O", 0.3327, 0.8721, 0.7184], ["O", 0.6887, 0.3482, 0.9623], ["La", 0.3251, 0.4334, 0.9254], ["O", 0.5238, 0.8937, 0.8565], ["Zr", 0.1749, 0.7078, 0.6904], ["O", 0.3325, 0.2876, 0.7109], ["O", 0.3218, 0.6693, 0.6605], ["O", 0.6617, 0.8245, 0.9662], ["O", 0.8072, 0.864, 0.8531], ["Zr", 0.5293, 0.8767, 0.9419], ["La", 0.6939, 0.127, 0.835], ["Zr", 0.1732, 0.667, 0.9323], ["O", 0.8168, 0.8284, 0.7595], ["O", 0.3794, 0.4806, 0.7548], ["O", 0.6399, 0.0961, 0.7267], ["O", 0.0121, 0.5212, 0.6596], ["Zr", 0.1248, 0.1354, 0.688], ["La", 0.9168, 0.3445, 0.6965], ["O", 0.0138, 0.5194, 0.9624], ["O", 0.825, 0.6818, 0.9624], ["O", 0.3742, 0.0564, 0.9033], ["O", 0.8232, 0.1621, 0.6587], ["La", 0.4553, 0.1291, 0.6943], ["O", 0.9451, 0.1319, 0.7102], ["La", 0.8804, 0.0796, 0.7602], ["La", 0.9292, 0.7111, 0.8707], ["O", 0.6993, 0.3683, 0.7146], ["Zr", 0.3405, 0.9043, 0.8722], ["O", 0.167, 0.524, 0.714], ["O", 0.4984, 0.0135, 0.9643], ["O", 0.1583, 0.334, 0.9623], ["O", 0.5773, 0.6072, 0.8061], ["La", 0.6959, 0.9542, 0.6898], ["Zr", 0.6888, 0.2913, 0.7576], ["O", 0.1733, 0.8391, 0.9618], ["O", 0.5086, 0.3721, 0.9107], ["Zr", 0.6157, 0.7779, 0.8725], ["O", 0.6596, 0.332, 0.6584], ["O", 0.1641, 0.3223, 0.6617], ["O", 0.1384, 0.4919, 0.9109], ["O", 0.114, 0.2586, 0.7685], ["O", 0.4487, 0.5776, 0.8687], ["O", 0.6891, 0.4936, 0.766], ["O", 0.8862, 0.1953, 0.8733], ["Zr", 0.6894, 0.4881, 0.8122], ["Zr", 0.3862, 0.4594, 0.8278], ["O", 0.1463, 0.7876, 0.9004], ["O", 0.8198, 0.1468, 0.9621], ["O", 0.5164, 0.508, 0.9624], ["O", 0.4531, 0.142, 0.7591], ["O", 0.3837, 0.7868, 0.9092], ["La", 0.0337, 0.824, 0.7547], ["O", 0.3035, 0.1494, 0.6586]]}, "definitions": "The barrier for holes is the channel's valence edge less the insulator's, and that for electrons is the insulator's conduction edge less the channel's. By our own rule, the glass's valence edge passes over one filled level for every 20 anions, which in oxides usually puts it 0.2 to 0.7 eV under the highest, and with nitrogen can put it further. Its conduction edge passes over up to as many empty levels that are spread over fewer than ten atoms.", "run_times": ["r²SCAN and HSE06 on the channel's crystal (8 atoms): 8 s on 16 vCPUs (Intel Xeon).", "melt, quench and vibrations of the glass with PET-MAD, 6 runs (98 atoms): 708 to 824 s each on 4 vCPUs (Intel Xeon).", "r²SCAN relaxation of the glass in the DFT code, 6 runs (98 atoms): 171 to 575 s each on 16 vCPUs (AMD EPYC, Intel Xeon).", "levels of the glass in the DFT code, once with HSE06 and twice with dielectric-dependent PBE0, 6 runs (98 atoms): 228 to 655 s each on 16 vCPUs (AMD EPYC, Intel Xeon).", "melt and quench of the insulator on the channel with PET-MAD, 10 runs (264 atoms): 889 to 1,684 s each on 16 vCPUs (AMD EPYC, Intel Xeon).", "r²SCAN relaxation of the stack in the DFT code, 10 runs (360 atoms): 170 to 428 s each on 16 vCPUs (AMD EPYC, Intel Xeon)."]}